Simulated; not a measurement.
{"formula": "Sc6CoAl3", "space_group": "P2_1/m", "property": "magnetic ground state among collinear orders", "method": {"name": "r²SCAN", "program": "dft", "known_error": "On metals of V to Ni other than oxides and halides in our tests, it told rightly whether a magnet has a net moment or is an antiferromagnet in 82 of 96, made strong magnets' net moments 14% too large on average, and gave moments to 13 of 22 that have no magnetic order. Its competing phases and elements may have used any of our builds. Put on one zero, their energies agreed within 0.13 meV per atom in nine of ten, but about one magnetic run in fifty ended in another state."}, "notes": ["The moments are spins alone, and a site's is that within a sphere whose radius is about 0.4 of its atom's shortest bond.", "A label such as Sc1 counts that element's sites, in the structure's order.", "The polarisation is averaged over about 0.1 eV.", "Moments that are too large can reverse the polarisation's sign, as they do in iron.", "r²SCAN puts the magnetic metals Cr, Fe and Co too low in energy beside many of their compounds, so one that has been made can seem unstable, most of all where that element is among its competing phases.", "In our tests r²SCAN made most magnetic metals' net moments too large, a few by over half. A weak moment can be several times too large, and even a large one may not be real."], "caution": "Some of these results are doubtful; see the notes after them.", "values": {"magnetic_order": "ferrimagnetic", "kind_of_order_is_decided_in_this_method": false, "net_moment_μB_per_formula_unit": 0.03, "magnetisation_T": 0.002, "site_moments_μB": {"Sc1": -0.16, "Sc2": -0.12, "Sc3": -0.14, "Sc4": -0.12, "Sc5": -0.17, "Sc6": -0.09, "Co": 1.52}, "spin_polarisation_at_fermi_level_percent": 5, "list_of_orders": [{"order": "parallel spins on Co", "energy_meV_per_magnetic_atom": 0}, {"order": "spins opposed in none of the Co–Co pairs at 3.30 Å, all at 7.57 Å and all at 8.76 Å", "energy_meV_per_magnetic_atom": 6.9}, {"order": "spins opposed in none of the Co–Co pairs at 3.30 Å, none at 7.57 Å and all at 8.76 Å", "energy_meV_per_magnetic_atom": 6.9}, {"order": "spins opposed in none of the Co–Co pairs at 3.30 Å, all at 7.57 Å and none at 8.76 Å", "energy_meV_per_magnetic_atom": 9.1}, {"order": "spins opposed in all of the Co–Co pairs at 3.30 Å, all at 7.57 Å and none at 8.76 Å", "energy_meV_per_magnetic_atom": 127}]}, "structure": {"cell": {"a": 8.271, "b": 4.799, "c": 10.578, "beta": 110.03}, "sites": [["Sc", "2e", 0.0363, 0.25, 0.4184], ["Sc", "2e", 0.2697, 0.25, 0.0065], ["Sc", "2e", 0.3643, 0.25, 0.3412], ["Sc", "2e", 0.397, 0.25, 0.6413], ["Sc", "2e", 0.6481, 0.25, 0.1811], ["Sc", "2e", 0.8229, 0.25, 0.8356], ["Co", "2e", 0.5397, 0.25, 0.9077], ["Al", "2e", 0.1018, 0.25, 0.722], ["Al", "2e", 0.7311, 0.25, 0.5295], ["Al", "2e", 0.9732, 0.25, 0.1247]], "relaxed_in": "r²SCAN", "starting_structure": "a calculated one from the Alexandria database"}, "ground_state": {"method": "r²SCAN", "program": "dft", "energy_above_hull_meV_per_atom": 51}, "notes_on_the_results": {"notes": ["By their coarse meshes of k-points, the list's energies can be several meV off.", "The magnetic order is undecided, since the lowest states are too close to rank with confidence. The values are for one of them. The sites' moments are largely cancelled by an opposed spin that is spread over the other atoms and between them.", "This is the lowest state found from 11 collinear starts. The list's distances and energies, per Co, are from rougher runs with fewer k-points, on the structure relaxed from parallel spins. With the two compared states relaxed and with the full k-points, the best other state whose large spins aren't parallel (spins opposed in none of the pairs at 3.30 Å, none at 7.57 Å and all at 8.76 Å) lies 3.5 meV per Co higher. The list leaves out further states, from +50 up."]}}